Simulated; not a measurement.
{"formula": "LaWN3", "space_group": "R3c", "property": "large polarons", "method": {"name": "r²SCAN, by Fröhlich's model and Feynman's solution of it, from the band masses, the Born charges and the vibrations at Γ", "program": "dft", "known_error": "In our tests on six simple semiconductors and halides, the electrons' coupling lay within 20% of the value that follows from measurements in five (listed by Devreese, arXiv:cond-mat/0004497) and was half of it in CuCl (whose measured phonon we took from memory), and holes, edges of d or f bands and compounds of Pb, Bi or Po weren't tested."}, "notes": ["Spin–orbit coupling is left out. Where an edge is made of the levels of W, other than s levels, it can change that carrier's mass severalfold, and the other values change with the mass.", "Masses are in electron masses, at the polar phonons' energy from each band edge, and α is the Fröhlich coupling. The model leaves out short-range forces, which can trap a carrier whatever its α.", "Here k is in the reciprocal vectors of the cell that is given.", "The remaining notes are on the crystal's structure and ground state.", "The gap in r²SCAN is typically 20 to 30% too narrow, by our tests."], "caution": "Some of these results are doubtful; see the notes after them.", "structure": {"cell": {"a": 5.681, "c": 13.925}, "sites": [["La", "6a", 0, 0, 0], ["W", "6a", 0, 0, 0.2479], ["N", "18b", 0.0006, 0.4511, 0.0186]], "relaxed_in": "r²SCAN", "starting_structure": "a calculated one from the Materials Project"}, "values": {"electron_frohlich_coupling": 0.994, "electron_polaron_binding_meV": 71, "electron_polaron_mass_m_e": 1.4, "hole_frohlich_coupling": 1.27, "hole_polaron_binding_meV": 92, "hole_polaron_mass_m_e": 1.8, "mean_longitudinal_polar_phonon_meV": 71}, "ground_state": {"method": "r²SCAN", "program": "dft", "energy_above_hull_meV_per_atom": 0, "magnetic_order": "none"}, "notes_on_the_results": {"notes": ["ε∞ is 11.48 and ε₀ is 73.5, and 1/ε∞ − 1/ε₀, as a mean over directions, is 0.0727. The longitudinal polar modes that screen most lie between 60 and 102 meV.", "Electrons, at a point near k = (0, 0.15, 0.17): the conductivity mass is 1.1, and α uses ⟨√m⟩² = 0.92. Summed over the polar modes, α is 0.99, and with a mean phonon of 71 meV the length √(ħ/2mω) is 7.6 Å. The polaron is bound by 71.4 meV, and its mass is 1.4.", "Holes, at the zone-boundary point k = (0, 0.5, 1): the conductivity mass is 1.4, and α uses ⟨√m⟩² = 1.5. Summed over the polar modes, α is 1.27, and with a mean phonon of 71 meV the length √(ħ/2mω) is 6.0 Å. The polaron is bound by 91.6 meV, and its mass is 1.8.", "Each band within 0.12 eV of an edge is calculated out to 0.4 Å⁻¹ from it, and interpolated smoothly between the calculated directions. The conductivity mass is from the carriers' mean squared speed in those bands, by Boltzmann's weights. Their kT is set to two fifths of the phonons' energy, so that a parabolic band's current would be carried at that energy.", "For the coupling and the range of masses, a band is taken as a parabola in each direction, which understates α and the polaron's mass where it flattens further out. Where it doesn't reach the phonons' energy, the parabola is fitted where it comes nearest to that, and is rough. In the coupling, a split-off band counts by its Boltzmann factor at 300 K, or is left out if it's over 0.04 eV away and flat in some direction. A polaron's mass is the conductivity mass times the factor that Feynman's whole solution gives for the ellipsoid that best fits its band.", "With so narrow a calculated gap, ε∞ and a light band's mass can be far off, and the polarons' values with them."]}, "run_times": {"this_property": ["r²SCAN DFPT Γ-point phonons, permittivity and Born charges with their ground state (10 atoms, 5×5×5 k-mesh, further k-points of its own for the field's response): 27 s on 16 vCPUs (AMD EPYC).", "r²SCAN single point with band energies (10 atoms, 4×4×4 k-mesh, bands at 197 k-points): 9 s on 16 vCPUs (AMD EPYC).", "r²SCAN single point with band energies, 3 runs (10 atoms, 4×4×4 k-mesh): from 6 s (bands at 1 k-point) to 18 s (bands at 105 k-points) on 4 vCPUs (AMD EPYC), summing to 31 s.", "Together these used 12 vCPU-minutes."]}}